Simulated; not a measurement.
{"formula": "TiVWMn", "space_group": "F-43m", "property": "plasma frequency and Fermi velocity", "method": {"name": "r²SCAN", "program": "The DFT code and BoltzTraP2 26.3.1", "known_error": "In our tests on 28 metals, its plasma frequencies missed the measured ones by 13% in the median and were mostly too high, most of all in the magnets Fe and FeSn, at 1.7 and 2.6 times the measured."}, "notes": ["BoltzTraP2 interpolated the bands from 120 irreducible k-points. The sums over the Fermi surface are at 300 K, without spin–orbit coupling. The plasma frequency is Drude's, unscreened. All electrons are taken to have one mean free path λ, which isn't calculated. Correlations that make electrons heavier are left out.", "These are the figures of the magnetic order that is given, and can change much with that order.", "The remaining notes are on the crystal's structure and ground state.", "r²SCAN can give a metal moments that are too large, or that the real one lacks, and can choose the wrong order."], "structure": {"cell": {"a": 6.071}, "sites": [["Ti", "4a", 0, 0, 0], ["V", "4c", 0.25, 0.25, 0.25], ["W", "4b", 0.5, 0.5, 0.5], ["Mn", "4d", 0.75, 0.75, 0.75]], "relaxed_in": "r²SCAN", "starting_structure": "a calculated one from the Alexandria database"}, "values": {"plasma_frequency_eV": 4.88, "rms_fermi_velocity_1e5_m_per_s": 4.42, "resistivity_times_mean_free_path_1e-16_ohm_m2": 9.47, "spin_polarisation_of_current_percent": -61}, "ground_state": {"method": "r²SCAN", "program": "dft", "energy_above_hull_meV_per_atom": 126, "magnetic_order": "ferromagnetic"}, "notes_on_the_results": {"notes": ["The mean plasma frequency is 2.15 eV for the majority spin and 4.38 eV for the minority spin, which add in squares. In these sums the two spins have 0.07 and 0.58 states per eV and atom, with root-mean-square velocities of 5.83 and 4.21 × 10⁵ m/s. With one relaxation time, the current's spin polarisation is 61%, in favour of the minority spin."]}, "run_times": {"this_property": ["r²SCAN single point with band energies, 3 runs (4 atoms, 16×16×16 k-mesh, spin-polarised): from 27 s (bands at 56 k-points) to 55 s (bands at 320 k-points) on 4 vCPUs (Intel Xeon), summing to 1.9 min.", "BoltzTraP2, band interpolation and Boltzmann transport, 2 runs (4 atoms, 9 bands): 16 s (56 irreducible k-points) and 18 s (120 irreducible k-points) on 4 vCPUs (AMD EPYC).", "Together these used 9.7 vCPU-minutes."]}}